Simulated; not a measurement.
{"formula": "Sc3PdAuIn3", "space_group": "P-6", "property": "plasma frequency and Fermi velocity", "method": {"name": "r²SCAN", "program": "The DFT code and BoltzTraP2 26.3.1", "known_error": "In our tests on 28 metals, its plasma frequencies missed the measured ones by 13% in the median and were mostly too high, most of all in the magnets Fe and FeSn, at 1.7 and 2.6 times the measured."}, "notes": ["BoltzTraP2 interpolated the bands from 1040 irreducible k-points. The sums over the Fermi surface are at 300 K, without spin–orbit coupling. The plasma frequency is Drude's, unscreened. All electrons are taken to have one mean free path λ, which isn't calculated. Correlations that make electrons heavier are left out."], "structure": {"cell": {"a": 7.497, "c": 3.399}, "sites": [["Sc", "3j", 0.0781, 0.3253, 0], ["Pd", "1b", 0, 0, 0.5], ["Au", "1d", "1/3", "2/3", 0.5], ["In", "3k", 0.43, 0.3309, 0.5]], "relaxed_in": "r²SCAN", "starting_structure": "a calculated one from the Open Quantum Materials Database"}, "values": {"plasma_frequency_eV": 4.03, "rms_fermi_velocity_1e5_m_per_s": 4.74, "resistivity_times_mean_free_path_1e-16_ohm_m2": 15.3, "lowest_plasma_frequency_eV": 3.02, "highest_plasma_frequency_eV": 5.51, "resistivity_times_mean_free_path_along_best_axis_1e-16_ohm_m2": 8.78, "resistivity_times_mean_free_path_along_worst_axis_1e-16_ohm_m2": 24.3}, "ground_state": {"method": "r²SCAN", "program": "dft", "energy_above_hull_meV_per_atom": 9, "magnetic_order": "none"}, "notes_on_the_results": {"notes": ["The plasma frequency is 3.02 eV in the ab plane and 5.51 along c, with a root mean square of 4.03. On their own k-mesh, these sums have 0.57 states per eV and atom at the Fermi level.", "The resistivity times λ is 24.3 × 10⁻¹⁶ Ω m² in the ab plane and 8.78 along c, with a harmonic mean of 15.3."]}, "run_times": {"this_property": ["r²SCAN single point with band energies (8 atoms, 324 k-points, bands at 72 k-points): 22 s on 4 vCPUs (AMD EPYC).", "r²SCAN single point with band energies, 6 runs (8 atoms, 324 k-points): from 9 s (bands at 364 k-points) to 35 s (bands at 1,040 k-points) on 16 vCPUs (AMD EPYC), summing to 2.0 min.", "BoltzTraP2, band interpolation and Boltzmann transport, 4 runs (8 atoms): from 5 s (5 bands, 72 irreducible k-points) to 11 s (6 bands, 1,040 irreducible k-points) on 4 vCPUs (Intel Xeon), summing to 26 s.", "Together these used 35 vCPU-minutes."]}}